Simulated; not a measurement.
{"formula": "GeO2", "space_group": "I-42d", "property": "Bader charges", "method": {"name": "r²SCAN, with Bader's analysis of the density", "program": "our DFT code", "known_error": "In our tests on over 100 crystals, our DFT code's and VASP's mean charges of an element differed by 0.01 e in the median, and by about 0.3 e at most, in perchlorates, where our DFT code's match a calculation with all the electrons."}, "notes": ["A Bader charge is not an oxidation state: in a salt it's usually smaller, and in an alloy it also counts how the atoms share the space.", "Our own script averages the atoms' charges, and gives any maximum of the density on a bond between two like atoms of a non-metal or metalloid to those atoms.", "The remaining notes are on the crystal's structure and ground state.", "The gap in r²SCAN is typically 20 to 30% too narrow, by our tests."], "structure": {"cell": {"a": 5.053, "c": 7.52}, "sites": [["Ge", "4a", 0, 0, 0], ["O", "8d", 0.1487, 0.25, 0.125]], "relaxed_in": "r²SCAN", "starting_structure": "a calculated one from the Open Quantum Materials Database"}, "values": {"mean_charges_e": {"Ge": 2.54, "O": -1.27}, "mean_basin_volumes_Å3": {"Ge": 7.9, "O": 18.9}}, "ground_state": {"method": "r²SCAN", "program": "our DFT code", "energy_above_hull_meV_per_atom": 73, "magnetic_order": "none"}, "notes_on_the_results": {"notes": ["The basins leave out 5% of the cell, where the density is under 0.001 electrons per bohr³.", "The remaining notes are on the crystal's structure and ground state.", "The crystal lies 73 meV per atom above another structure of this formula, one from the Materials Project in space group P4_2/mnm."]}, "run_times": {"this_property": ["Our DFT code, r²SCAN single point with Bader charges (6 atoms, 432 k-points): 9 s on 4 vCPUs (AMD EPYC)."]}}